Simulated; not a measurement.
{"material": "amorphous SiO₂/largely crystalline HfO₂ with an oxide layer of 50% Ge and 50% Zr", "family": "dipole layers between amorphous silica and largely crystalline hafnia", "design": {"dopant": "Ge", "codopant": "Zr", "share": 50}, "added_cations_1e14_per_cm2": {"Ge": 3.63, "Zr": 3.63}, "method": "Learned potentials made this structure. NEP89 quenched the two films, and PET-MAD relaxed them, and then, with every mass set to 25 u, melted the middle of the stack at 5000 K, held it at 3200 K for 4.5 ps, cooled it to 1400 K in 9 ps and then to 100 K, and relaxed it. r²SCAN at 500 eV (PAW, Γ point, dipole correction) then relaxed it for up to 12 steps, towards 0.12 eV/Å. Atoms tagged 0 stayed where the potentials put them, and those tagged 2 moved as one body. The undoped stacks' and crystalline oxides' values were calculated beforehand in the DFT code, with the same PAW files. A threshold shift is the vacuum step of a blank, which is the same stack with a layer of HfO₂, less this stack's.", "check_against_measurements": "This method missed its check: for six elements, differences between mean shifts were 0.32 V off, where 0.25 was allowed and predicting no change gives 0.44. That supports a large change's direction, and not its size. The other quantities are unchecked. No measured shift was compared for Ge. No measured shift was compared for Zr.", "limits": "There is no silicon channel, gate metal or fixed charge, and the layer was put at the interface by hand. The potentials have no explicit long-range electrostatics. PET-MAD's energies favour large dipoles more than r²SCAN's do, so it probably exaggerates differences between layers. The slab's free faces can set its gap. The melt's height is fixed by an assumed volume for each oxide, which the added thickness mostly repeats.", "note": "This is one small glass. Its step scatters from glass to glass by 0.6 to 1.2 V, depending on the layer, so only the mean of many is a prediction. A state's shares are as the DFT code divides it among the atoms, and another division would give other shares.", "zero_of_the_shifts": "The blank only adds HfO₂ to HfO₂, which should shift nothing, yet its vacuum step lies 0.26 ± 0.05 V from that of the stack with no layer, for an unknown cause. So the zero of these shifts is unsure by about that much, and those from the blank were mostly more negative than the measured ones. This layer's mean shift is negative from the blank and positive from the stack with no layer, so the calculation doesn't show which way it moves a threshold.", "threshold_shift_of_all_cells_V": {"mean": -0.046, "standard_error": 0.062, "cells": 127, "mean_from_the_stack_with_no_layer": 0.218}, "r2SCAN": {"vacuum_step_hafnia_less_silica_eV": -1.264, "slab_gap_eV": 3.904, "highest_filled_state_shares": {"O": 0.95, "Si": 0.0, "Hf": 0.03, "Ge": 0.0, "Zr": 0.01}, "lowest_empty_state_shares": {"O": 0.41, "Si": 0.0, "Hf": 0.55, "Ge": 0.0, "Zr": 0.04}, "threshold_shift_V": -0.413, "largest_force_left_eV_per_angstrom": 0.079, "dopants": {"Ge": {"effective_coordination_number": 3.91, "oxygen_bond_angstrom": 1.753, "share_of_its_oxygens_on_Si": 0.21, "share_of_its_oxygens_on_Hf": 0.57}, "Zr": {"effective_coordination_number": 5.06, "oxygen_bond_angstrom": 2.054, "share_of_its_oxygens_on_Si": 0.26, "share_of_its_oxygens_on_Hf": 0.58}}, "Si_O_Si_bridges": 42, "oxygens_on_one_Si": 12, "O_O_bonds": 0}, "structure_from_the_learned_potentials": {"cell_angstrom": [10.5, 10.5, 29.0], "elements": "O O O O Si O O Si Si Si O O Si O O O O Si Si O O O O O Si Si O Si O O O O O Si Si Si O Si Si Si Si O O O O O O Si O O O O O O O O O O Si Si Si O O Si O O Si O O O Si O O O Hf O O Hf O O O Hf O O Hf O Hf Hf O O O O Hf Hf Hf O O O Hf Hf O O O O O O O Hf Hf Hf Hf O O Hf Hf O O O O Hf O O Hf Hf O Hf O Hf O O O Hf O O O O O O Hf O O O O O Ge Ge O O O O Zr O O Zr O O Ge O O Ge O O O O Zr O O Zr", "tags": "010010111110011101101110100110101000000001110010011010100001000001101110212112121222212221121112211222222211111112221111121121121212121222221211111111111111111111111111", "positions_angstrom": [[6.782, 2.084, 7.394], [7.136, 8.037, 13.018], [2.41, 1.189, 8.192], [6.141, 0.869, 5.155], [0.93, 8.801, 13.537], [6.708, 7.78, 6.423], [4.423, 7.975, 18.698], [10.473, 2.055, 10.837], [10.118, 5.05, 9.665], [7.077, 8.359, 11.44], [4.916, 5.164, 12.504], [4.824, 8.987, 5.276], [7.979, 6.825, 6.841], [5.231, 1.303, 12.435], [4.355, 6.099, 10.027], [10.486, 5.074, 12.962], [10.348, 5.186, 8.076], [2.432, 0.469, 9.663], [8.16, 7.152, 9.716], [9.706, 1.882, 7.797], [1.415, 1.336, 10.589], [8.761, 0.764, 17.429], [8.615, 5.607, 9.947], [5.014, 4.557, 7.592], [5.364, 0.54, 10.994], [10.426, 5.354, 6.461], [1.465, 5.712, 6.009], [1.016, 5.951, 12.077], [2.076, 9.431, 9.269], [2.702, 5.34, 8.287], [10.356, 3.528, 10.181], [10.083, 3.88, 5.905], [10.159, 2.17, 12.433], [9.359, 0.531, 8.631], [7.016, 2.098, 5.782], [4.957, 0.007, 5.883], [5.346, 5.989, 5.333], [6.513, 0.741, 8.252], [1.21, 9.049, 7.915], [5.143, 7.518, 5.943], [9.977, 2.309, 6.25], [6.628, 7.238, 10.305], [1.981, 1.912, 13.441], [7.656, 0.683, 13.323], [9.336, 6.486, 5.966], [7.905, 10.429, 8.27], [3.752, 0.375, 10.646], [2.366, 6.455, 7.16], [0.948, 1.643, 5.916], [2.459, 5.234, 11.914], [6.052, 1.239, 9.72], [7.331, 5.355, 7.03], [2.316, 9.576, 13.162], [8.602, 1.874, 5.442], [3.982, 3.794, 10.151], [1.222, 7.476, 7.705], [6.362, 3.542, 5.381], [3.753, 7.246, 6.806], [2.174, 0.802, 6.596], [3.92, 5.089, 11.254], [5.979, 4.816, 6.311], [10.334, 9.829, 8.19], [5.356, 10.391, 7.48], [4.13, 4.898, 8.908], [1.809, 9.721, 6.567], [1.118, 7.369, 12.824], [4.811, 5.022, 14.144], [3.577, 0.885, 5.775], [9.402, 1.03, 10.169], [3.344, 5.437, 14.72], [0.442, 2.025, 13.842], [8.545, 7.534, 8.161], [7.651, 5.602, 22.019], [5.361, 4.299, 19.685], [2.399, 6.721, 22.316], [0.817, 0.506, 17.272], [0.553, 7.789, 17.58], [9.401, 1.47, 22.317], [9.446, 1.246, 20.227], [7.649, 8.129, 21.827], [2.315, 9.518, 19.673], [4.149, 4.138, 23.415], [4.141, 2.881, 21.832], [5.9, 8.094, 23.778], [2.399, 1.473, 22.317], [4.362, 10.208, 17.694], [5.901, 6.72, 22.31], [4.148, 9.387, 23.413], [2.402, 5.287, 23.845], [2.507, 1.536, 20.219], [10.15, 9.582, 12.816], [0.646, 8.128, 21.829], [7.79, 0.819, 19.19], [4.347, 9.736, 19.843], [4.096, 2.745, 19.602], [5.902, 5.286, 23.839], [0.647, 2.879, 21.834], [5.993, 6.693, 20.217], [7.15, 7.542, 14.957], [5.9, 1.47, 22.315], [9.4, 2.843, 23.787], [2.397, 8.095, 23.785], [5.899, 0.034, 23.842], [2.4, 0.036, 23.843], [4.149, 0.356, 22.023], [7.649, 2.878, 21.831], [2.768, 4.275, 19.856], [10.073, 2.234, 16.822], [7.628, 7.724, 19.479], [0.695, 4.082, 19.94], [4.06, 5.927, 19.411], [0.504, 5.73, 18.883], [9.408, 7.204, 20.257], [0.649, 9.383, 23.414], [7.65, 9.383, 23.412], [9.4, 0.033, 23.844], [2.47, 6.849, 20.269], [3.013, 7.912, 16.093], [3.456, 5.695, 17.554], [7.482, 4.337, 19.872], [8.168, 3.467, 14.392], [7.65, 0.353, 22.025], [9.639, 6.172, 17.422], [9.688, 4.745, 14.732], [9.399, 8.092, 23.781], [0.787, 7.82, 19.599], [7.886, 5.769, 18.548], [7.651, 4.136, 23.412], [8.509, 8.013, 17.622], [9.399, 5.286, 23.841], [7.401, 2.685, 18.861], [0.65, 4.135, 23.418], [6.673, 9.528, 19.447], [5.899, 2.846, 23.783], [0.59, 8.834, 15.109], [0.65, 0.352, 22.024], [0.652, 5.6, 22.025], [2.398, 2.845, 23.789], [9.402, 6.719, 22.312], [4.141, 8.13, 21.829], [0.527, 2.659, 18.544], [4.149, 5.604, 22.024], [10.076, 0.944, 14.778], [9.426, 4.14, 16.844], [2.546, 6.161, 16.112], [4.689, 1.164, 16.633], [3.935, 0.602, 15.17], [8.468, 9.255, 15.24], [0.531, 6.076, 10.527], [5.96, 5.978, 14.745], [6.673, 2.22, 14.263], [5.44, 1.141, 20.076], [6.316, 1.46, 16.093], [0.845, 0.605, 19.314], [0.843, 5.755, 15.943], [5.86, 8.43, 16.172], [4.368, 8.495, 16.997], [8.62, 8.358, 10.764], [0.447, 3.118, 15.049], [8.968, 10.261, 13.901], [9.339, 4.298, 20.462], [4.002, 2.36, 17.654], [5.102, 3.443, 14.384], [6.103, 9.633, 11.213], [3.41, 0.657, 13.313], [10.144, 9.515, 19.172], [8.753, 6.39, 15.447], [10.026, 9.355, 16.803]]}, "structure_after_r2SCAN": {"cell_angstrom": [10.5, 10.5, 29.0], "elements": "O O O O Si O O Si Si Si O O Si O O O O Si Si O O O O O Si Si O Si O O O O O Si Si Si O Si Si Si Si O O O O O O Si O O O O O O O O O O Si Si Si O O Si O O Si O O O Si O O O Hf O O Hf O O O Hf O O Hf O Hf Hf O O O O Hf Hf Hf O O O Hf Hf O O O O O O O Hf Hf Hf Hf O O Hf Hf O O O O Hf O O Hf Hf O Hf O Hf O O O Hf O O O O O O Hf O O O O O Ge Ge O O O O Zr O O Zr O O Ge O O Ge O O O O Zr O O Zr", "tags": "010010111110011101101110100110101000000001110010011010100001000001101110212112121222212221121112211222222211111112221111121121121212121222221211111111111111111111111111", "positions_angstrom": [[6.782, 2.084, 7.394], [7.161, 7.975, 12.952], [2.41, 1.189, 8.192], [6.141, 0.869, 5.155], [1.197, 8.669, 13.369], [6.708, 7.78, 6.423], [4.708, 7.851, 18.53], [10.518, 2.027, 10.792], [10.235, 5.032, 9.666], [7.069, 8.314, 11.39], [5.185, 4.932, 12.407], [4.824, 8.987, 5.276], [7.979, 6.825, 6.841], [5.392, 1.225, 12.384], [4.401, 6.048, 10.052], [10.65, 4.902, 12.807], [10.348, 5.186, 8.076], [2.467, 0.445, 9.642], [8.227, 7.15, 9.718], [9.706, 1.882, 7.797], [1.446, 1.303, 10.544], [9.032, 0.577, 17.246], [8.795, 5.674, 10.048], [5.014, 4.557, 7.592], [5.418, 0.486, 10.939], [10.426, 5.354, 6.461], [1.465, 5.712, 6.009], [1.229, 5.786, 12.012], [2.109, 9.411, 9.252], [2.702, 5.34, 8.287], [10.398, 3.49, 10.13], [10.083, 3.88, 5.905], [10.268, 2.124, 12.387], [9.359, 0.531, 8.631], [7.016, 2.098, 5.782], [4.957, 0.007, 5.883], [5.346, 5.989, 5.333], [6.513, 0.741, 8.252], [1.21, 9.049, 7.915], [5.143, 7.518, 5.943], [9.977, 2.309, 6.25], [6.689, 7.142, 10.289], [2.122, 1.692, 13.294], [7.884, 0.484, 13.063], [9.336, 6.486, 5.966], [7.905, 10.429, 8.27], [3.802, 0.384, 10.608], [2.366, 6.455, 7.16], [0.948, 1.643, 5.916], [2.659, 5.045, 11.957], [6.111, 1.246, 9.722], [7.331, 5.355, 7.03], [2.607, 9.354, 12.93], [8.602, 1.874, 5.442], [4.068, 3.728, 10.08], [1.222, 7.476, 7.705], [6.362, 3.542, 5.381], [3.753, 7.246, 6.806], [2.174, 0.802, 6.596], [4.093, 4.95, 11.247], [5.979, 4.816, 6.311], [10.334, 9.829, 8.19], [5.356, 10.391, 7.48], [4.13, 4.898, 8.908], [1.809, 9.721, 6.567], [1.314, 7.188, 12.771], [5.119, 4.837, 14.056], [3.577, 0.885, 5.775], [9.413, 1.018, 10.166], [3.646, 5.272, 14.576], [0.608, 1.864, 13.736], [8.545, 7.534, 8.161], [8.016, 5.474, 21.758], [5.736, 4.162, 19.446], [2.764, 6.593, 22.054], [1.097, 0.421, 17.066], [0.849, 7.692, 17.336], [9.766, 1.342, 22.056], [9.765, 1.101, 19.989], [8.014, 8.0, 21.566], [2.611, 9.346, 19.446], [4.514, 4.01, 23.154], [4.506, 2.753, 21.571], [6.264, 7.966, 23.517], [2.764, 1.344, 22.056], [4.624, 10.085, 17.522], [6.266, 6.592, 22.049], [4.513, 9.259, 23.152], [2.767, 5.159, 23.584], [2.955, 1.301, 19.946], [10.445, 9.466, 12.618], [1.011, 8.0, 21.568], [8.066, 0.685, 19.007], [4.632, 9.641, 19.644], [4.456, 2.628, 19.352], [6.267, 5.158, 23.578], [1.012, 2.75, 21.573], [6.338, 6.571, 19.974], [7.405, 7.409, 14.849], [6.265, 1.342, 22.054], [9.765, 2.714, 23.526], [2.762, 7.966, 23.524], [6.264, -0.094, 23.581], [2.765, -0.092, 23.582], [4.514, 0.227, 21.762], [8.014, 2.75, 21.57], [3.125, 4.12, 19.649], [10.294, 2.114, 16.704], [7.957, 7.603, 19.241], [1.041, 4.009, 19.703], [4.417, 5.795, 19.202], [0.859, 5.62, 18.623], [9.756, 7.086, 19.992], [1.014, 9.255, 23.153], [8.015, 9.254, 23.151], [9.765, -0.095, 23.582], [2.807, 6.692, 20.028], [3.304, 7.762, 15.892], [3.779, 5.56, 17.36], [7.851, 4.195, 19.605], [8.406, 3.252, 14.271], [8.015, 0.225, 21.764], [9.959, 6.08, 17.193], [9.888, 4.555, 14.582], [9.764, 7.963, 23.52], [1.138, 7.699, 19.34], [8.218, 5.663, 18.327], [8.016, 4.008, 23.151], [8.797, 7.906, 17.374], [9.763, 5.157, 23.58], [7.836, 2.572, 18.562], [1.015, 4.007, 23.157], [6.963, 9.39, 19.228], [6.263, 2.718, 23.522], [0.893, 8.782, 14.931], [1.015, 0.224, 21.763], [1.016, 5.472, 21.764], [2.763, 2.717, 23.528], [9.766, 6.591, 22.051], [4.506, 8.002, 21.568], [0.832, 2.535, 18.382], [4.514, 5.476, 21.763], [10.233, 0.781, 14.633], [9.712, 4.038, 16.686], [2.832, 6.01, 15.937], [4.956, 1.006, 16.43], [4.096, 0.409, 15.05], [8.742, 9.081, 15.011], [0.798, 5.956, 10.453], [6.271, 5.798, 14.636], [6.917, 2.011, 14.073], [5.863, 1.065, 19.84], [6.587, 1.168, 15.859], [1.163, 0.474, 19.106], [1.139, 5.61, 15.744], [6.121, 8.308, 16.035], [4.619, 8.364, 16.837], [8.601, 8.419, 10.716], [0.678, 2.948, 14.941], [9.204, 10.094, 13.673], [9.694, 4.205, 20.262], [4.351, 2.274, 17.404], [5.389, 3.266, 14.336], [6.029, 9.522, 11.122], [3.582, 0.483, 13.2], [10.474, 9.392, 18.942], [9.04, 6.245, 15.246], [10.301, 9.273, 16.591]]}, "run_times": ["melt and quench of 2 cells with the learned potential PET-MAD, 64 runs (168 atoms): 2,109 to 6,136 s each on 4 vCPUs (AMD EPYC, Intel Xeon).", "r²SCAN relaxation, 128 runs (168 atoms): 109 to 1,569 s each on 16 vCPUs (AMD EPYC, Intel Xeon).", "HSE06 single point, 4 runs (168 atoms): 424 to 1,477 s each on 16 vCPUs (AMD EPYC, Intel Xeon)."]}